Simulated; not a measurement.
{"formula": "KI", "space_group": "Fm-3m", "property": "the elastic constants, and the bulk, shear and Young's moduli", "method": {"name": "small strains, starting from the crystal as relaxed in revPBE+D3", "program": "our DFT code", "run_in": "revPBE+D3", "as_run": ["Our DFT code strained the relaxed crystal, in revPBE+D3."], "in_general": "The cell is strained slightly along each independent direction, its atoms are relaxed, and the elastic constants are read from the stresses, in the ground state's own method and magnetic order. The moduli are Hill's means for a dense polycrystal at 0 K. They say how a perfect crystal gives at first, and nothing of when it yields or breaks. Our DFT code, VASP or ABINIT gives the forces and stresses, and our own scripts fit the constants to them. Outside our DFT code they also relax the atoms, and they correct VASP's stress for its cutoff."}, "notes": ["Our DFT code strained the relaxed crystal, in revPBE+D3."], "caution": "Some of these results are doubtful; see the notes after them.", "structure": {"cell": {"a": 7.038}, "sites": [["K", "4a", 0, 0, 0], ["I", "4b", 0.5, 0.5, 0.5]], "relaxed_in": "revPBE+D3", "starting_structure": "a measured one from the Crystallography Open Database"}, "values": {"bulk_modulus_in_GPa": 12, "shear_modulus_in_GPa": 6, "Young's_modulus_in_GPa": 16}, "notes_on_the_results": {"notes": ["Elastic constants in GPa (atoms relaxed under strains of about 1%): C₁₁ = 32.7, C₁₂ = 1.8, C₄₄ = 2.9.", "A polycrystal, by Hill's mean: bulk modulus 12.1 GPa, shear modulus 6.1 GPa, Young's modulus 15.8 GPa, Poisson's ratio 0.28. The crystal is so anisotropic that the mean is only a rough guide, since Reuss's and Voigt's bounds put the shear modulus between 4.3 and 7.9 GPa."]}, "run_times": {"this_calculation": ["Our DFT code, revPBE+D3 relaxation in a fixed cell for the elastic constants, 2 runs (2 atoms, 6×6×6 k-mesh, 1 step): 2 to 3 s each on 4 vCPUs (Intel Xeon)."]}}